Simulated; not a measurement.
{"formula": "Nb3Mo2Au", "space_group": "P4/mmm", "property": "Mössbauer parameters", "of": {"nucleus": "197Au"}, "method": {"name": "r²SCAN", "program": "dft", "known_error": "Those of linear gold(I) were 11 to 38% too small, and those of square-planar gold(III) up to 1.9 mm/s off, most of all where the measured one is near zero."}, "notes": ["Spin–orbit coupling is left out, which can move the gradients at and beside Au. In our tests it moved some heavy elements' by next to nothing, and Bi's in Bi₂Se₃ by over half.", "The line was fitted to shifts from −1.47 to +2.45 mm/s, so one outside that range may be further off."], "structure": {"cell": {"a": 3.275, "c": 9.58}, "sites": [["Nb", "1a", 0, 0, 0], ["Nb", "2g", 0, 0, 0.3207], ["Mo", "2h", 0.5, 0.5, 0.1691], ["Au", "1d", 0.5, 0.5, 0.5]], "relaxed_in": "r²SCAN", "starting_structure": "a calculated one from the Alexandria database"}, "values": {"sites": {"Au": {"isomer_shift_mm_per_s": null, "quadrupole_splitting_mm_per_s": -1.54, "Vzz_1e21_V_per_m2": -14.5, "asymmetry": 0, "Vzz_axis": "along c (towards a neighbouring Mo)"}}}, "ground_state": {"method": "r²SCAN", "program": "dft", "energy_above_hull_meV_per_atom": 66, "magnetic_order": "none"}, "notes_on_the_results": {"notes": ["The parameters are for atoms at rest. Velocities are for the γ ray of 77.3 keV. The splitting has the sign of eQVzz, for the ground level's tabulated quadrupole moment Q of +547 mb (Stone, IAEA, INDC(NDS)-0833, 2021).", "At Au the isomer shift comes out as +5.07 mm/s.", "By Löwdin's projections in the DFT code, Au's d orbitals hold 9.51 electrons, and dxy + dx²−y² − (dxz + dyz)/2 − dz² is +0.04, with z along the axis of Vzz. These counts move charge from anions to cations, so they compare only between sites with like neighbours, and to about 0.03 electron. A positive imbalance makes Vzz more positive, but uneven p orbitals, which aren't counted, often outweigh it.", "The isomer shift is against a source in Pt, from the density at the nucleus by a straight line that is fitted to the measured shifts of 12 sites. It misses those by nearly a fifth of their range, so the shift isn't given as a value."]}, "run_times": {"this_property": ["r²SCAN single point with electric field gradients (6 atoms, 3,888 k-points): 99 s on 4 vCPUs (Intel Xeon).", "r²SCAN single point with electric field gradients on a coarser k-mesh as a check (6 atoms, 1,800 k-points): 23 s on 4 vCPUs (Intel Xeon).", "r²SCAN single point (6 atoms, 864 k-points): 19 s on 4 vCPUs (AMD EPYC).", "Together these used 9.4 vCPU-minutes."]}}